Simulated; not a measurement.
{"formula": "Sc2IrGa6", "space_group": "Cmmm", "property": "plasma frequency and Fermi velocity", "method": {"name": "r²SCAN", "program": "The DFT code and BoltzTraP2 26.3.1", "known_error": "In our tests on 28 metals, its plasma frequencies missed the measured ones by 13% in the median and were mostly too high, most of all in the magnets Fe and FeSn, at 1.7 and 2.6 times the measured."}, "notes": ["BoltzTraP2 interpolated the bands from 558 irreducible k-points. The sums over the Fermi surface are at 300 K, without spin–orbit coupling. The plasma frequency is Drude's, unscreened. All electrons are taken to have one mean free path λ, which isn't calculated. Correlations that make electrons heavier are left out."], "structure": {"cell": {"a": 6.476, "b": 11.527, "c": 4.097}, "sites": [["Sc", "4i", 0, 0.2849, 0], ["Ir", "2c", 0.5, 0, 0.5], ["Ga", "4g", 0.2504, 0, 0], ["Ga", "8q", 0.199, 0.1447, 0.5]], "relaxed_in": "r²SCAN", "starting_structure": "a calculated one from the Alexandria database"}, "values": {"plasma_frequency_eV": 3.85, "rms_fermi_velocity_1e5_m_per_s": 5.62, "resistivity_times_mean_free_path_1e-16_ohm_m2": 19.7, "lowest_plasma_frequency_eV": 3.18, "highest_plasma_frequency_eV": 4.6, "resistivity_times_mean_free_path_along_best_axis_1e-16_ohm_m2": 13.8, "resistivity_times_mean_free_path_along_worst_axis_1e-16_ohm_m2": 26.7}, "ground_state": {"method": "r²SCAN", "program": "dft", "energy_above_hull_meV_per_atom": 75, "magnetic_order": "none"}, "notes_on_the_results": {"notes": ["The plasma frequency is 4.60 eV along c, 3.63 along b and 3.18 along a, with a root mean square of 3.85. On their own k-mesh, these sums have 0.30 states per eV and atom at the Fermi level.", "The resistivity times λ is 13.8 × 10⁻¹⁶ Ω m² along c, 23.9 along b and 26.7 along a, with a harmonic mean of 19.7."]}, "run_times": {"this_property": ["r²SCAN single point with band energies (9 atoms, 288 k-points, bands at 96 k-points): 25 s on 4 vCPUs (Intel Xeon).", "r²SCAN single point with band energies, 4 runs (9 atoms, 288 k-points): from 5 s (bands at 225 k-points) to 17 s (bands at 320 k-points) on 16 vCPUs, summing to 44 s.", "BoltzTraP2, band interpolation and Boltzmann transport, 3 runs (9 atoms, 5 bands): from 6 s (96 irreducible k-points) to 6 s (558 irreducible k-points) on 4 vCPUs (Intel Xeon), summing to 18 s.", "Together these used 15 vCPU-minutes."]}}